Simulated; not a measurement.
{"material": "A free film of hexagonal (P-3m1) La2O3 with (01-11) faces, 6 layers of cations thick, in a 2×1 cell, at its crystal's own lattice, with 1 × (H2O taken up) on each face of the cell", "series": ["A free film of hexagonal (P-3m1) La2O3 with (01-11) faces, 6 layers of cations thick, in a 2×1 cell, at its crystal's own lattice, with n × (H2O taken up) on each face of the cell. What changes is the number n.", "A free film of hexagonal (P-3m1) La2O3 with (01-11) faces, 6 layers of cations thick, in a 2×1 cell, at its crystal's own lattice, with both faces ended alike. What changes is the ending."], "method": "Plane-wave PAW DFT in VASP 6.6.1, with static nuclei and a 600 eV cutoff, on a neutral periodic film of La24O38H4 with 14 Å of vacuum and a dipole correction. It was cut from the crystal's r²SCAN+rVV10 structure (indexed on a cell of 3.927, 3.927 and 6.079 Å at 90.0°, 90.0° and 120.0°), with a face of 7.855 × 7.237 Å at 74.3°. Energies are on a 1×2 k-mesh that is shifted off Γ. Levels are on a 2×2 one with Γ, which can miss a band's edge, and so are HSE06's energies, as differences from r²SCAN+rVV10's. One-shot HSE06 is HSE06's energy and levels on r²SCAN+rVV10's orbitals, without self-consistency. There is no vibrational energy, substrate or electrode. The learned potential PET-MAD, with an electrostatic term of ours, relaxed 453 arrangements of a face on 1 cut of the crystal, with the inside held, and then 48 whole films. With its steps, r²SCAN+rVV10 relaxed 3 structures, and this is the lowest that keeps the phase. The others ended +0.03 and +0.10 eV from it. No larger cell was searched, and no other phase unless the film fell into it. Its cations were cut only as they can be in the face's smallest cell. Every atom was free, with no symmetry. The other functionals' values are single points on that structure and on its crystal's. By our own marks, a film keeps its phase if at most a twentieth of its middle layers' bonds break, as few are new, and as vectors they lie within 0.35 Å of the crystal's on average. A bond that moves by over 1.2 Å counts as broken.", "known_errors": ["r²SCAN+rVV10's adsorption energies of water, with no vibrations, against 10 heats measured on oxides' powders: 39% off on average (our mark is 25%), and 10 are too large in size; the changes between them are 59% off (mark 50%), and 26 of 33 go the right way. This missed our marks.", "r²SCAN+rVV10's adsorption energies of water and ammonia, with no vibrations, against 6 from thermal desorption off single faces of TiO2 and MgO: 24% off on average (our mark is 25%), and 5 are too large in size; the changes between them are 40% off (mark 50%), and 6 of 6 go the right way. This met our marks.", "r²SCAN+rVV10's surface energies with water, against 7 measured on powders: 62% off on average (our mark is 25%), and 0 are too large in size; the changes between them are 92% off (mark 50%), and 13 of 17 go the right way. This missed our marks.", "The crystals' ionisation energies in HSE06, one-shot or self-consistent, against 9 from photoemission on oxides and GaN: 7% off on average (our mark is 10%), and 3 are too large in size; the changes between them are 71% off (mark 50%), and 24 of 27 go the right way. This missed our marks.", "A search with twice the effort, from another seed, found a lower form, by over 0.02 J/m², in 3 of 34 films with an ending or moved ions that keep their phase. The largest gain was 0.09 J/m², or 8% of their mean surface energy.", "The records give the forms so found, but a film with no such start may have missed as much.", "With hydrogen on the faces, the levels depend on which of several nearly tied arrangements is lowest. In 33 of our first 94 watered films with several forms, those within 0.1 eV of each other differed by over 0.5 eV in the vacuum's step, and by up to 1.9 eV, or 30% of an ionisation energy.", "In PBEsol, Quantum ESPRESSO's energies for each area differ from VASP's by 1.1% on average, in 82 of our bare films.", "On average over the 28 of our bare La2O3 films that had both, one-shot HSE06 differs from self-consistent HSE06 by 0.1% in the energy for each area, +0.13 eV (+2.4%) in the ionisation energy and +0.15 eV (+3.5%) in the gap."], "thickness_at_the_crystal's_density_nm": 1.78, "r²SCAN+rVV10_phase": "Of the 96 bonds that its middle has as cut, it has broken 0, and it has made 0 new. As vectors they lie 0.06 Å from the crystal's. The coordination there is 5.9. So it keeps its phase.", "energies": {"about": "The film's energy over that of its crystal and the gases, for the area of its two faces, so it's their mean. The cell takes up 2 H2O, as free molecules at 0 K.", "surface_energy_J_per_m2": {"r²SCAN+rVV10": 0.43, "r²SCAN": 0.278, "PBEsol": 0.259, "LDA": 0.296, "one-shot HSE06": 0.211, "spread_as_percent_of_the_main_value": 51}, "the_compound's_usual_phase": "hexagonal (P-3m1)", "the_film's_energy_over_that_phase's_crystal_and_the_gases_meV_per_cation": {"r²SCAN+rVV10": 122.3, "r²SCAN": 79.2, "PBEsol": 73.8, "LDA": 84.1, "one-shot HSE06": 60.1}, "coverage": "1.83 × (H2O taken up) per nm²", "energy_of_the_change_from_the_bare_film_eV": {"for": "each (H2O taken up)", "r²SCAN+rVV10": -1.716, "r²SCAN": -1.616, "PBEsol": -1.575, "LDA": -1.912, "one-shot HSE06": -1.579, "methods_agree_on_the_sign": "yes"}}, "r²SCAN+rVV10_stress": {"about": "The film's stress beyond its crystal's, as the mean of its two faces. It's positive where a face would shrink, and x is along the cell's first axis.", "surface_stress_N_per_m": {"xx": -0.02, "yy": 0.39, "xy": 0.23}}, "levels_eV": {"the_top's_vacuum_over_the_bottom's": {"r²SCAN+rVV10": 0.0, "r²SCAN": 0.0, "PBEsol": 0.0, "LDA": 0.0}, "about_the_edges": "Against the vacuum beside each face. The film's own edges are its last filled and first empty levels, wherever in the film they lie. The crystal's edges are those of the bulk, placed by the mean potential at the middle layers' cations, so they leave out surface states and confinement.", "the_film's_own_edges": {"r²SCAN+rVV10": {"top": {"ionisation_energy": 5.24, "electron_affinity": 1.08}, "bottom": {"ionisation_energy": 5.24, "electron_affinity": 1.08}, "gap": 4.16}, "one-shot HSE06": {"top": {"ionisation_energy": 5.96, "electron_affinity": 0.85}, "bottom": {"ionisation_energy": 5.96, "electron_affinity": 0.85}, "gap": 5.12}}, "the_crystal's_edges": {"r²SCAN+rVV10": {"top": {"ionisation_energy": 5.34, "electron_affinity": 1.09}, "bottom": {"ionisation_energy": 5.34, "electron_affinity": 1.09}, "gap": 4.25}, "one-shot HSE06": {"top": {"ionisation_energy": 6.06, "electron_affinity": 0.56}, "bottom": {"ionisation_energy": 6.06, "electron_affinity": 0.56}, "gap": 5.5}}, "change_in_the_crystal's_ionisation_energy_from_the_bare_film_as_the_faces'_mean": {"r²SCAN+rVV10": 0.08, "one-shot HSE06": 0.09, "methods_agree_on_the_sign": "yes"}}, "r²SCAN+rVV10_structure": {"about": "Coordinations are Hoppe's effective ones, with their weighted bond lengths. An anion's charge is Bader's, with its hydrogens'. A face's anions are those down to 1.2 Å under its outer layer of cations.", "space_group_within_0.05_A": "P-1", "its_cut_leaves_two_like_faces": true, "the_crystal": {"coordination": 6.0, "bond_A": 2.45, "bader_charge_e": 2.08, "anions": ["4 O on 4 cations at 2.38 Å, -1.36 e", "2 O on 6 cations at 2.71 Å, -1.43 e"]}, "layers_of_cations_from_the_top": {"coordination": [5.3, 6.0, 5.9, 5.9, 6.0, 5.3], "bond_A": [2.406, 2.449, 2.449, 2.449, 2.449, 2.406], "bader_charge_e": [2.09, 2.08, 2.08, 2.08, 2.08, 2.09]}, "spacings_between_them_A": [2.981, 2.983, 2.964, 2.982, 2.981], "their_changes_from_the_crystal's_percent": [0.4, 0.5, -0.1, 0.5, 0.4], "each_face's_anions_and_any_foreign_ones_inside": {"top": ["2 O on 3 cations at 2.33 Å, -1.36 e", "3 O on 4 cations at 2.44 Å, -1.38 e", "1 OH on 2 cations at 2.53 Å, -0.77 e", "1 OH on 3 cations at 2.62 Å, -0.79 e"], "bottom": ["2 O on 3 cations at 2.33 Å, -1.36 e", "3 O on 4 cations at 2.44 Å, -1.38 e", "1 OH on 2 cations at 2.53 Å, -0.77 e", "1 OH on 3 cations at 2.62 Å, -0.79 e"]}, "cell_A": [[7.855, 0.0, 0.0], [1.964, 6.965, 0.0], [0.0, 0.0, 34.1]], "fractional_positions": {"H": "0.8216 0.5672 0.7944; 0.6197 0.6084 0.7406; 0.1171 0.4460 0.2594; 0.9142 0.4870 0.2056", "O": "0.8036 0.5949 0.7670; 0.9852 0.0655 0.7457; 0.4824 0.0505 0.7412; 0.5546 0.6169 0.7156; 0.1259 0.6068 0.7103; 0.7065 0.2089 0.6911; 0.1913 0.1899 0.6887; 0.7917 0.8177 0.6622; 0.2981 0.8207 0.6560; 0.4049 0.3778 0.6338; 0.9001 0.3930 0.6306; 0.0049 0.9594 0.6033; 0.5160 0.9595 0.6029; 0.6045 0.5743 0.5714; 0.1093 0.5706 0.5708; 0.2137 0.1432 0.5433; 0.7135 0.1496 0.5421; 0.8197 0.7160 0.5166; 0.3222 0.7170 0.5162; 0.4144 0.3374 0.4837; 0.9169 0.3385 0.4834; 0.0231 0.9049 0.4579; 0.5228 0.9112 0.4566; 0.6273 0.4839 0.4292; 0.1320 0.4802 0.4286; 0.2205 0.0950 0.3971; 0.7317 0.0951 0.3967; 0.8364 0.6615 0.3694; 0.3315 0.6767 0.3662; 0.4385 0.2337 0.3439; 0.9449 0.2368 0.3378; 0.5452 0.8645 0.3113; 0.0300 0.8456 0.3089; 0.6106 0.4476 0.2896; 0.1821 0.4376 0.2844; 0.2541 0.0041 0.2588; 0.7513 0.9889 0.2543; 0.9331 0.4596 0.2330", "La": "0.7784 0.9053 0.7292; 0.2666 0.8936 0.7237; 0.9188 0.3566 0.7130; 0.4047 0.3437 0.7075; 0.0839 0.6531 0.6393; 0.5889 0.6553 0.6381; 0.7208 0.1230 0.6249; 0.2196 0.1187 0.6214; 0.8959 0.4120 0.5513; 0.3980 0.4116 0.5508; 0.0296 0.8776 0.5359; 0.5309 0.8808 0.5358; 0.2056 0.1737 0.4642; 0.7069 0.1768 0.4641; 0.3385 0.6428 0.4492; 0.8406 0.6424 0.4486; 0.5170 0.9358 0.3786; 0.0158 0.9315 0.3751; 0.1477 0.3992 0.3619; 0.6526 0.4013 0.3607; 0.3317 0.7108 0.2925; 0.8177 0.6979 0.2870; 0.4699 0.1609 0.2763; 0.9580 0.1491 0.2708"}}, "run_times": ["a crystal's r²SCAN+rVV10 relaxation in VASP, with steps from PET-MAD (5 atoms): 461 s on 8 vCPUs (AMD EPYC).", "a search of the faces with the learned potential PET-MAD, 5 runs (30 to 66 atoms): 106 to 334 s each on 16 vCPUs (AMD EPYC, Intel Xeon).", "a film's r²SCAN+rVV10 relaxation in VASP, with steps from PET-MAD, 6 runs (30 to 66 atoms): 1,153 to 3,453 s each on 16 vCPUs (AMD EPYC, Intel Xeon).", "relaxations with the learned potential PET-MAD (66 atoms): 43 s on 8 vCPUs (Intel Xeon).", "a film's single points in VASP, in r²SCAN+rVV10, r²SCAN, PBEsol and the LDA, with Bader's charges by critic2, 2 runs (30 to 66 atoms): 619 to 2,680 s each on 16 vCPUs (AMD EPYC, Intel Xeon).", "a film's one-shot HSE06 single point in VASP, after one in r²SCAN+rVV10 (66 atoms): 1,623 s on 32 vCPUs (AMD EPYC).", "a crystal's single points in VASP, in r²SCAN+rVV10, r²SCAN, PBEsol and the LDA, with Bader's charges by critic2, 3 runs (5 to 10 atoms): 144 to 205 s each on 8 vCPUs (AMD EPYC, Intel Xeon).", "a crystal's one-shot HSE06 single point in VASP, after one in r²SCAN+rVV10, 3 runs (5 to 10 atoms): 117 to 277 s each on 8 vCPUs (AMD EPYC).", "a film's one-shot HSE06 single point in VASP, after one in r²SCAN+rVV10 (30 atoms): 943 s on 16 vCPUs (AMD EPYC).", "a film's HSE06 single point in VASP, after one in r²SCAN+rVV10 (30 atoms): 4,496 s on 32 vCPUs (AMD EPYC).", "a crystal's HSE06 single point in VASP, after one in r²SCAN+rVV10 (5 atoms): 1,237 s on 16 vCPUs (AMD EPYC).", "a molecule's r²SCAN+rVV10 relaxation in VASP, and its single points in the other functionals (3 atoms): 457 s on 16 vCPUs (AMD EPYC)."]}